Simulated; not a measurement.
{"formula": "Sr2PbTe3", "space_group": "Immm", "property": "refractive index and optical absorption", "method": {"name": "r²SCAN+rVV10 by independent particles, moved to HSE06's gap, without excitons, local fields, phonons or spin–orbit coupling", "program": "dft", "known_error": "In our tests on 54 crystals with direct gaps over 1.2 eV, it missed the refractive index measured below the gap by 3% on average, while Abbe numbers were about a quarter too high, and absorption near the edge was often only half the measured."}, "notes": ["If p, d or f levels of Pb and Te form a band edge, spin–orbit coupling mixes them, which can shrink the spread between polarisations.", "The onsets share the error of HSE06's gap. In our tests on 56 compounds of Tl, Pb or Bi, HSE06 without spin–orbit coupling missed the measured gap by 0.5 eV on average, and was usually too wide.", "Coordinates of k are in the reciprocal axes of the conventional cell.", "The remaining notes are on the crystal's structure and ground state.", "Without spin–orbit coupling, the gap in r²SCAN+rVV10 of a compound of Pb, Bi or Po can be far wider than the real one, as it is in PbTe and Bi₂Te₃.", "With spin–orbit coupling a gap in r²SCAN+rVV10 is usually too narrow, so it needn't be nearer the real one than the gap without."], "caution": "Some of these results are doubtful; see the notes after them.", "structure": {"cell": {"a": 4.678, "b": 6.607, "c": 14.062}, "sites": [["Sr", "4i", 0, 0, 0.3336], ["Pb", "2a", 0, 0, 0], ["Te", "2d", 0.5, 0, 0.5], ["Te", "4j", 0.5, 0, 0.1641]], "relaxed_in": "r²SCAN+rVV10", "starting_structure": "a calculated one from the Alexandria database"}, "values": {"refractive_index_at_long_wavelengths": 2.86, "electronic_permittivity": 8.15, "refractive_index_at_589_nm": 3.59, "refractive_index_at_589_nm_by_polarisation": {"along a": 3.14, "along b": 4.4, "along c": 3.07}, "birefringence_at_long_wavelengths": 0.287, "birefringence_at_589_nm": 1.332, "abbe_number": null, "onset_of_direct_absorption_at_1_per_μm_eV": 2.21, "onset_above_band_gap_eV": 0.0, "onset_of_direct_absorption_at_10_per_μm_eV": 2.24, "direct_absorption_at_589_nm_per_μm": 0, "efficiency_of_an_ideal_solar_cell_0.5_μm_thick_by_direct_absorption_percent": 18.4}, "ground_state": {"method": "r²SCAN+rVV10", "program": "dft", "energy_above_hull_meV_per_atom": 14, "magnetic_order": "none"}, "notes_on_the_results": {"notes": ["Every transition is moved up by 0.22 eV, which makes the least direct gap 2.21 eV, as in HSE06. That is also its band gap, to within 0.02 eV.", "The transition across r²SCAN+rVV10's least direct gap, at the zone-boundary point k = (0.5, 0.5, 0), is allowed: its Kane energy 2|p|²/m is 9.00 eV, as a mean over polarisations (0.15 along a, 27 along b and 0.00 along c).", "Some polarisation reaches 1 per μm at 2.21 eV, and at 2.79 eV all of them do, a spread of 0.59 eV. By axis, it is first reached at 2.79 eV along a, 2.21 eV along b and 2.79 eV along c.", "Up to 9 eV, the mean ε₂, smoothed by 0.1 eV, has peaks of 7.7 at 2.5 eV and 17 at 4.3 eV.", "The mean index rises by 0.1199 from 656 to 486 nm, for an Abbe number of 21.7, which doesn't count, since the crystal absorbs at or near those wavelengths.", "Sunlight (AM1.5G) offers 10.6 mA/cm² above the band gap of 2.20 eV, of which a film 500 nm thick on a mirror, with no reflection at its front, absorbs 10.5. With only the radiative loss of a perfect absorber with that gap, a film's efficiency would be 18.4%.", "Spin–orbit coupling, which is left out, narrows the least direct gap by 0.37 eV, and may move the onsets by as much. The absorption at 589 nm could then be much stronger. A solar cell's efficiency could be far from this one."]}, "run_times": {"this_property": ["HSE06 single point with band energies (6 atoms, 48 k-points, bands at 4 k-points): 12 s on 16 vCPUs (Intel Xeon).", "r²SCAN+rVV10 single point with independent-particle optics (6 atoms, 72 k-points, 89 bands, k·p interpolation between the k-points): 68 s on 4 vCPUs (Intel Xeon).", "r²SCAN+rVV10 single point with independent-particle optics (6 atoms, 72 k-points, 1 k-point for the optics, 23 empty bands): 28 s on 4 vCPUs (Intel Xeon).", "Together these used 9.6 vCPU-minutes."]}}